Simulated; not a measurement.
{"formula": "C12H13ClN2O", "space_group": "Pmn2_1", "property": "spin–orbit splittings at the band edges", "method": {"name": "r²SCAN with spin–orbit coupling", "program": "dft", "known_error": "In our tests on 11 semiconductors with no atom heavier than tellurium, r²SCAN's split-off energies were typically 5% under the measured ones (in Carrier and Wei, arXiv:cond-mat/0403409), while its gaps are usually too narrow, and its spin splittings have had only one test against measurement (Sakano et al., arXiv:1205.3005)."}, "notes": ["The bands, and so the gap, were made self-consistent with spin–orbit coupling, with no atom moved.", "Coordinates of k are in the reciprocal axes of the conventional cell.", "The remaining notes are on the crystal's structure and ground state.", "In a crystal of molecules, the gap in r²SCAN+rVV10 was typically 35 to 45% narrower than by G₀W₀ in our tests."], "caution": "The crystal's structure or ground state is in some doubt; see the notes after the results.", "values": {"r²SCAN_gap_without_the_coupling_eV": 2.95, "r²SCAN_gap_with_the_coupling_eV": 2.95, "valence_top_at": "zone-boundary point k = (0, 0.5, 0)", "conduction_bottom_at": "Γ", "valence_spin_splitting_meV": 0, "valence_spin_splitting_coefficient_α_eV_Å": "under 0.05", "conduction_spin_splitting_meV": 0, "conduction_spin_splitting_coefficient_α_eV_Å": "under 0.05"}, "structure": {"cell": {"a": 6.587, "b": 12.255, "c": 7.109}, "sites": [["C", "2a", 0, 0.0066, -0.0552], ["C", "2a", 0, 0.3646, 0.3614], ["C", "2a", 0, 0.4815, 0.3094], ["C", "2a", 0, 0.5666, 0.4368], ["C", "2a", 0, 0.6078, 0.0508], ["C", "2a", 0, 0.6733, 0.3718], ["C", "2a", 0, 0.7684, 0.5], ["C", "2a", 0, 0.8014, 0.1062], ["C", "4b", 0.1826, 0.9546, -0.0146], ["C", "4b", 0.1839, 0.8514, 0.0665], ["H", "2a", 0, 0.088, 0.8845], ["H", "2a", 0, 0.3554, 0.5139], ["H", "2a", 0, 0.4403, 0.0259], ["H", "2a", 0, 0.5511, 0.5866], ["H", "2a", 0, 0.7413, 0.6455], ["H", "4b", 0.1351, 0.8177, 0.4735], ["H", "4b", 0.1333, 0.3247, 0.301], ["H", "4b", 0.1763, 0.1904, 0.6021], ["H", "4b", 0.1748, 0.0055, 0.4531], ["O", "2a", 0, 0.6251, 0.8822], ["N", "2a", 0, 0.5048, 0.1247], ["N", "2a", 0, 0.6921, 0.1838], ["Cl", "2a", 0, 0.3125, 0.8606]], "relaxed_in": "r²SCAN+rVV10", "starting_structure": "a measured one from the Crystallography Open Database"}, "ground_state": {"method": "r²SCAN+rVV10", "program": "dft", "energy_above_hull_meV_per_atom": 173, "magnetic_order": "none"}, "notes_on_the_results": {"notes": ["Without the coupling, neither edge is a threefold level that lies clear of the other bands, so no split-off energy is given.", "Spins at the valence edge: the band's two branches lie within 1 meV of each other. Near the zone-boundary point k = (0, 0.5, 0) they have no splitting that is linear in k, or one with a coefficient under 0.05 eV Å. The fit gives about 0.016, which is too small to be resolved here.", "Spins at the conduction edge: the band's two branches lie within 1 meV of each other. Near Γ they have no splitting that is linear in k, or one with a coefficient under 0.05 eV Å.", "The remaining notes are on the crystal's structure and ground state.", "The crystal's relaxation moved far from the starting structure.", "Its volume ends 6% smaller than in the measured structure from which it began. The calculation leaves out thermal and zero-point expansion."]}, "run_times": {"this_property": ["r²SCAN single point (58 atoms, 18 k-points): 26 s on 4 vCPUs (AMD EPYC).", "r²SCAN single point (58 atoms, 72 k-points): 21 s on 16 vCPUs (AMD EPYC).", "r²SCAN single point with band energies, 2 runs (58 atoms, 18 k-points): 12 s (bands at 8 k-points) and 22 s (bands at 48 k-points) on 16 vCPUs.", "r²SCAN+SOC single point with band energies (58 atoms, 18 k-points, with a search for the band edges over many further k-points): 2.3 min on 16 vCPUs (Intel Xeon).", "Together these used 53 vCPU-minutes."]}}